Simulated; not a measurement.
{"formula": "LaRhCuGe2", "space_group": "I-4m2", "property": "relaxed structure and formation energy", "method": {"name": "r²SCAN", "program": "dft", "known_error": "On alloys and other crystals with few anions or none in our tests, it missed measured formation enthalpies by 0.05 eV per atom and volumes by 1.5% on average. Its competing phases and elements may have used any of our builds. Put on one zero, their energies agreed within 0.13 meV per atom in nine of ten, but about one magnetic run in fifty ended in another state."}, "notes": ["A learned potential took the relaxation's first steps, and DFT finished it. No distortion of lower symmetry was looked for, except any that an order of spins or orbitals brings, so the crystal may be unstable against one.", "The hull is built from a list of measured and predicted phases of these elements, in the same method. Most of those were relaxed by a learned potential and then loosely by DFT, which in a few left the potential's cell as it was.", "In our tests the cohesive energies of 22 transition metals missed by 0.4 eV per atom on average, and a compound carries its elements' errors in proportion.", "The states at the Fermi level are averaged over about 0.1 eV.", "The formation energy is relative to double hcp La, fcc Rh, fcc Cu and diamond Ge.", "Our list of phases has no other structure of this formula, so none was compared."], "values": {"formation_energy_eV_per_atom": -0.707, "energy_above_hull_meV_per_atom": 76, "cohesive_energy_eV_per_atom": 4.91, "band_gap_eV": 0.0, "states_at_fermi_level_per_eV_per_atom": 0.67, "unenhanced_sommerfeld_coefficient_mJ_per_K2_per_mol_of_atoms": 1.58, "density_g_per_cm3": 8.07, "volume_Å3_per_atom": 18.54, "magnetic_order": "none", "dimensions_of_bonding": 3, "is_polar": false, "nearest_neighbours_Å": {"Cu–Ge": 2.47, "Rh–Ge": 2.47, "La–Ge": 3.28}, "neighbours": {"La": "8 Ge at 3.28 Å, 4 Rh at 3.33 Å and 4 Cu at 3.33 Å [2 more Ge at 3.80 Å]", "Rh": "4 Ge at 2.47 Å, 4 Cu at 3.01 Å and 4 La at 3.33 Å", "Cu": "4 Ge at 2.47 Å, 4 Rh at 3.01 Å and 4 La at 3.33 Å", "Ge": "2 Rh at 2.47 Å, 2 Cu at 2.47 Å, 1 Ge at 2.61 Å and 4 La at 3.28 Å [1 more La at 3.80 Å]"}, "lowest_mixture_of_other_formulas": [{"formula": "LaCu2Ge2", "space_group": "I4/mmm", "share_of_atoms": 0.5, "formation_energy_eV_per_atom": -0.601, "structure_is_from": "the Materials Project"}, {"formula": "LaRh2Ge2", "space_group": "I4/mmm", "share_of_atoms": 0.5, "formation_energy_eV_per_atom": -0.967, "structure_is_from": "the Materials Project"}], "energy_above_that_mixture_meV_per_atom": 76}, "structure": {"cell": {"a": 4.259, "c": 10.22}, "sites": [["La", "2a", 0, 0, 0], ["Rh", "2c", 0, 0.5, 0.25], ["Cu", "2d", 0, 0.5, 0.75], ["Ge", "4e", 0, 0, 0.3723]], "relaxed_in": "r²SCAN", "before_relaxation": {"source": "a calculated one from the Alexandria database", "space_group": "I-4m2", "cell": {"a": 4.278, "c": 10.312}, "sites": [["La", "2a", 0, 0, 0], ["Rh", "2c", 0, 0.5, 0.25], ["Cu", "2d", 0, 0.5, 0.75], ["Ge", "4e", 0, 0, 0.374]]}}, "notes_on_the_results": {"notes": ["No lower state came from starting with parallel or opposed spins. The first, coarse run had moments, which died in the relaxation."]}, "run_times": {"relaxation_and_ground_state": ["The learned potential PET-MAD, first guess at the structure, which DFT may not use (5 atoms): 11 s on 4 vCPUs (AMD EPYC).", "r²SCAN single point, 11 runs: from 5 s (5 atoms, 400 k-points, light settings) to 29 s (10 atoms, 196 k-points, spin-polarised, light settings) on 4 vCPUs, summing to 2.0 min.", "r²SCAN single point (10 atoms, 256 k-points, spin-polarised, light settings): 42 s on 16 vCPUs (Intel Xeon).", "r²SCAN relaxation, 3 runs (5 atoms, 5 steps): from 15 s (972 k-points) to 21 s (400 k-points, spin-polarised) on 4 vCPUs (AMD EPYC), summing to 54 s.", "r²SCAN single point with band energies (5 atoms, 512 k-points, bands at 210 k-points): 25 s on 4 vCPUs (Intel Xeon).", "Together these used 25 vCPU-minutes."]}}